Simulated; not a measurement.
{"formula": "Y4SnGeSe2", "space_group": "I-4m2", "property": "band gap", "method": {"name": "HSE06, without phonons or spin–orbit coupling, but for the values that name the coupling", "program": "dft", "known_error": "In our tests HSE06 closed several narrow gaps, of up to 0.3 eV, and an optical one of 0.75 eV. A zero can also be false where the real crystal has a lower symmetry."}, "notes": ["The calculation keeps the crystal's symmetry, so it could miss a gap that needs orbitals or charges to order, or atoms to pair."], "structure": {"cell": {"a": 5.907, "c": 11.845}, "sites": [["Y", "4e", 0, 0, 0.2534], ["Y", "4f", 0, 0.5, 0.0057], ["Sn", "2a", 0, 0, 0], ["Ge", "2c", 0, 0.5, 0.25], ["Se", "2b", 0, 0, 0.5], ["Se", "2d", 0, 0.5, 0.75]], "relaxed_in": "r²SCAN+rVV10", "starting_structure": "a calculated one from the Alexandria database"}, "values": {"band_gap_eV": 0.0, "band_gap_with_spin_orbit_eV": 0.0}, "ground_state": {"method": "r²SCAN+rVV10", "program": "dft", "energy_above_hull_meV_per_atom": 36, "band_gap_eV": 0.0, "band_gap_with_spin_orbit_eV": 0.0, "magnetic_order": "none"}, "notes_on_the_results": {"notes": ["The valence and conduction bands overlap, by at least 0.56 eV.", "When HSE06 is made self-consistent with spin–orbit coupling, any gap is still under 0.05 eV."]}, "run_times": {"this_property": ["HSE06 single point with band energies (8 atoms, 75 k-points, bands at 7 k-points): 19 s on 16 vCPUs (AMD EPYC).", "HSE06+SOC single point with band energies (8 atoms, 75 k-points, bands at 3 k-points): 3.2 min on 32 vCPUs (Intel Xeon).", "Together these used 1.8 vCPU-hours."]}}